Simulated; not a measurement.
{"formula": "Cs2CaMgP2", "space_group": "P-4m2", "property": "band gap", "method": {"name": "HSE06, without phonons or spin–orbit coupling, but for the values that name the coupling", "program": "our DFT code", "known_error": "In our tests on 150 semiconductors to which it gave 1 to 4 eV, HSE06 missed the measured gap by 0.3 eV on average, and was up to about 1 eV too narrow in ionic ones."}, "notes": ["HSE06's band edges were sought on its k-mesh, at points where the ground state's bands lie at or near their edges, and where its own levels pointed to a narrower gap. So a place that symmetry doesn't fix is usually taken from those bands, and is only rough.", "Coordinates of k are in the reciprocal axes of the conventional cell."], "caution": "The crystal's structure or ground state is in some doubt; see the notes after the results.", "values": {"band_gap_eV": 2.16, "gap_type": "indirect", "valence_top_at": "near k = (0.38, 0, 0)", "conduction_bottom_at": "Γ", "least_direct_gap_eV": 2.32, "least_direct_gap_at": "Γ", "band_gap_with_spin_orbit_eV": 2.16}, "structure": {"cell": {"a": 4.774, "c": 8.196}, "sites": [["Cs", "2g", 0, 0.5, 0.3677], ["Ca", "1a", 0, 0, 0], ["Mg", "1b", 0.5, 0.5, 0], ["P", "2g", 0, 0.5, 0.8268]], "relaxed_in": "r²SCAN+rVV10", "starting_structure": "a calculated one from the Open Quantum Materials Database"}, "ground_state": {"method": "r²SCAN+rVV10", "program": "our DFT code", "energy_above_hull_meV_per_atom": 22, "band_gap_eV": 1.75, "magnetic_order": "none"}, "repeats": [{"of": "relaxation and ground state", "report": ["VASP relaxed Cs₂CaMgP₂ again in r²SCAN+rVV10, from our DFT code's structure but with its own starting spins, with VASP's own PAW files and energies of the elements. Our DFT code's values are in brackets.", "It has space group P-4m2, with a = 4.770 Å (4.774 Å), c = 8.200 Å (8.196 Å), and no atom shifted by more than 0.003 Å within the cell.", "Formation energy: −0.887 eV per atom (−0.890).", "Volume: 31.09 Å³ per atom (31.13).", "Gap in HSE06: 2.17 eV (2.16).", "Gap in r²SCAN+rVV10: 1.75 eV (1.75).", "For the gap, VASP ran HSE06 on a coarse k-mesh. Its gap is corrected by the change in our DFT code's from that mesh to the ground state's, which is under 0.01 eV."], "run_times": {"this_calculation": ["The learned potential PET-OMat, finite-difference Hessian to precondition DFT's relaxation (6 atoms): 11 s on 4 vCPUs (AMD EPYC).", "Our DFT code, HSE06 single point with band energies (6 atoms, 18 k-points, bands at 2 k-points): 7 s on 16 vCPUs (Intel Xeon)."]}}, {"of": "a study of the band edges with spin–orbit coupling", "report": ["VASP calculated the crystal again in r²SCAN with spin–orbit coupling, self-consistently and with no atom moved. VASP's levels were taken at the k-points of our DFT code's edges. The bands without the coupling are our DFT code's, and so is the finding of which levels have opposed spins.", "Band gap with the coupling: 1.80 eV, indirect, from a point near k = (0.38, 0, 0) to Γ. Here k is in the reciprocal axes of the conventional cell.", "Without the coupling, neither edge is a threefold level that lies clear of the other bands, so no split-off energy is given.", "Spins at the valence edge: the band's two branches lie 1.8 meV apart. The edge lies 0.165 Å⁻¹ from X, where time reversal makes them meet, and 40 meV higher than the band there. That is more than the splitting, so the edge has been moved by something else, and no linear coefficient describes it.", "Spins at the conduction edge: the band's two branches lie within 1 meV of each other. Near Γ they have no splitting that is linear in k, or one with a coefficient under 0.05 eV Å. The fit gives about 0.037, which is too small for this tool to resolve."]}], "notes_on_the_results": {"notes": ["Spin–orbit coupling doesn't change the gap in r²SCAN on this structure, and so is taken not to change HSE06's.", "The remaining notes are on the crystal's structure and ground state.", "The crystal's relaxation moved far from the starting structure.", "The crystal's strongest bonds, judged by their lengths, formed layers before its relaxation, and now form a three-dimensional network."]}, "run_times": {"this_property": ["Our DFT code, HSE06 single point with band energies (6 atoms, 75 k-points, bands at 6 k-points): 20 s on 16 vCPUs (Intel Xeon).", "Our DFT code, r²SCAN single point, 2 runs (6 atoms): 10 s (75 k-points) and 11 s (192 k-points) on 4 vCPUs (Intel Xeon).", "Our DFT code, r²SCAN single point with band energies, 3 runs (6 atoms, 75 k-points): from 12 s (bands at 7 k-points) to 14 s (bands at 10 k-points) on 4 vCPUs (Intel Xeon), summing to 39 s.", "Our DFT code, r²SCAN+SOC single point with band energies (6 atoms, 75 k-points, with a search for the band edges over many further k-points): 17 s on 16 vCPUs (Intel Xeon).", "Together these used 14 vCPU-minutes.", "Of these, the runs added for a study of the band edges with spin–orbit coupling (methods run: r²SCAN, r²SCAN+SOC) used 8.5 vCPU-minutes.", "A calculation may also rest on runs that weren't added for it."]}}